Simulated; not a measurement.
{"reaction": "[Ce(H₂O)₉]⁴⁺ + C₄H₄O₆²⁻ ⇌ [Ce(C₄H₄O₆)(H₂O)₆]²⁺ + 3 H₂O", "what": "Binding of C₄H₄O₆²⁻, to give Ce(IV) with 1 × L-tartrate, at a net charge of +2", "ligand": {"name": "L-tartrate", "as_a_neutral_molecule": "C₄H₆O₆", "SMILES_without_its_movable_protons,_and_with_its_donors_numbered": "[O-:2]C(=[O:3])[C@H]([O-:1])[C@@H]([O-:6])C([O-:4])=[O:5]"}, "about": "An equilibrium in water at 25 °C and infinite dilution, of the sort that decides what wet etches, cleans and polishes dissolve and keep in solution. A complex here has one central atom, and is given in its lowest form found, with whatever number of bound waters that has. Ions and ligands are crossed to fill series, so many of these species would really precipitate, polymerise or react further, or form too slowly to be seen, and none of that is considered.", "series": ["Binding of C₄H₄O₆²⁻, to give M(IV) with 1 × L-tartrate, at a net charge of +2", "Binding of L, with a charge of −2, to give Ce(IV) with 1 × L, at a net charge of +2", "Binding of C₄H₄O₆²⁻, to give Ce(IV) with n × L-tartrate, at a net charge of +4 − 2n"], "method": {"solvent": "There are two models of the water, both inside a continuum. The fuller one gives each solute 12 explicit outer waters, beyond any that are bound to its centre. The other has no outer waters. The continuum has no hydrogen bonds, and hydrates small or highly charged ions too weakly, so without outer waters a reaction that neutralises charge is often too favourable by many powers of ten.", "structures": "The learned potential OrbMol-v2, with a cheap continuum and corrections from DFT, searched the number of bound waters, the donors, the protons' places, the shape and the conformation. The lowest forms were then relaxed in B3LYP-D4 by PySCF, in C-PCM water with SMD's radii, with def2-SVP on H to F, def2-TZVP on heavier atoms (less the main groups' f functions), and diffuse functions on N, chalcogens and halogens. They were ranked by their free energy in ωB97M-V, the main method, less 8 kJ/mol for each bound water, which is our estimate of its gain from outer waters. The lowest was given outer waters, as were any close second and any likely form with one or two more bound waters, which may last only among outer ones. The lowest of those was then taken, by that method and the potential's vibrations, or by DFT's own where those were in doubt. It's used in every method. The model with no outer waters uses the form from which that cluster was begun, which needn't be its own lowest. Except under its clusters, a species is described below as it is with no outer waters.", "outer_waters": "The learned potential searched about 250 arrangements of the outer waters on that form, and B3LYP-D4 relaxed the whole of the likeliest cluster in which the solute keeps its protons and ligands. Its vibrations are from one-sided differences of DFT's forces, less the potential's estimate of their anharmonic error. A solute X has the chemical potential of X(H₂O)₁₂, less that of (H₂O)₁₂ at a twelfth of the liquid's concentration. One minimum so stands for the liquid's many arrangements. Bound waters may come off as it relaxes, which leaves more than 12 outer ones, and those further ones are subtracted at water's own chemical potential. The solute's conformation isn't searched again among the waters, so it may keep an inner hydrogen bond that they would really open. A free ligand, or an ion with only water's ligands, usually has the mean of two or three independent searches. Any CCSD(T) value with outer waters is ωB97M-V's, plus what CCSD(T) changes in the reaction without them, in which each proton is for this counted as H₃O⁺ less H₂O. There is none if a species has another form among the waters.", "free_energies": "All methods share the terms for nuclear motion: a rigid rotor with B3LYP-D4's unscaled harmonic vibrations, from differences of its forces, with Grimme's free-rotor entropy for modes under about 100 cm⁻¹. Small imaginary wavenumbers, which waters' nearly free turns often give, count as real. The terms include the spin's multiplicity and the symmetry number, which for a complex and its clusters is that of its donors on the nearest ideal polyhedron, halved if it's chiral and its ligand isn't. A linear complex has the whole molecule's, if that is larger. Other forms, conformers and orbital degeneracy aren't counted. Solutes are at 1 mol/L, and water is the pure liquid.", "stand_ins": "So it searched again, with a closed-shell element standing in for the centre, for the outer waters of [Ce(H₂O)₉]⁴⁺, and for the forms and outer waters of [Ce(C₄H₄O₆)(H₂O)₆]²⁺. DFT relaxed both results with the real element, and the second was taken if it was clearly lower or a new form.", "energies": "Final energies are single points by PySCF, in the def2-TZVPD basis with density fitting, in SMD's continuum of water at 25 °C, with SMD18's radii for Br and I and at least 2 Å for each metal. Elements past Kr have def2's scalar-relativistic core potentials, and there is no other relativity, no spin–orbit coupling and no counterpoise correction. The second continuum is C-PCM, with 1.2 times the van der Waals radii (1.32 Å for H, and at least 2.4 Å for metals) and no surface tensions. The values in a vacuum are on the same structures. There most ions with two or more negative charges don't bind their last electrons, which only the basis holds in. Ce has def2-TZVP, with no diffuse functions.", "water": "With outer waters, a water molecule's chemical potential is the step from (H₂O)₁₂ to (H₂O)₁₃, by the means of about 16 searches of each. Without them, it's that of one molecule in the continuum, at 55.34 mol/L.", "properties": "Charges, spins and Wiberg's bond orders are of ωB97M-V's orbitals in SMD, in intrinsic atomic orbitals that are built on the free atoms' Hartree–Fock orbitals. The frontier levels are that calculation's too, where the lowest empty one is often a diffuse state, and the dipole is about the centre of mass.", "tests": "Of 464 species that were searched again with twice the starts, 13 came out over 14 kJ/mol lower with outer waters, which is 2.5 powers of ten in a constant, and 13 as much higher. The largest fall was 25 kJ/mol. Of 925 searches of outer waters on ions that had several, 1 ended over 25 kJ/mol above their middle one, or the lower of two. Such a stray is left out, but wouldn't be noticed in a complex with a ligand, which nearly always has only one. In 189 reactions with no outer waters, ωB97M-V/def2-QZVPPD was 2.9 kJ/mol from the main method on average (4.2% of their free energies' mean size). In 189 reactions with no outer waters, ωB97M-V by Psi4 was 0.9 kJ/mol from the main method on average (1.3% of their free energies' mean size).", "runs": "The runs below include those on rival forms, whose warnings needn't apply to the forms that are used."}, "results": [{"model": "with 12 outer waters", "equation": "[Ce(H₂O)₉]⁴⁺ + C₄H₄O₆²⁻ ⇌ [Ce(C₄H₄O₆)(H₂O)₆]²⁺ + 3 H₂O", "known_error": "Against 553 binding constants that were measured, or follow from measured constants, ωB97M-V's values with 12 outer waters were 2.5 powers of ten off on average (50% of their mean size), with a mean error of +1.8. The other methods' average misses were: PBE0-D3(BJ) 3.3, r²SCAN-D4 2.9, CCSD(T) 2.5 (on 131). Between like-charged cases that differ only in the ion or the ligand, the 2741 changes were off by 67% of their measured mean size, and 92% of the 1754 of a power of ten or more had the right sign. Within one oxidation state, the 2708 changes were off by 67% of their measured mean size, and 92% of the 1736 of a power of ten or more had the right sign. The check of ωB97M-V, whose marks were 2 powers of ten, 50% and 85%, was missed. For the 80 with a ligand that we class, like this one, as binding by three or more donors, the mean error was +6.2, with a standard deviation of 4.0. For the 13 with this ligand, the mean error was +1.7, with a standard deviation of 2.1. Too few have this case's charges or this ion to give an error for those.", "scatter": "Independent searches of one solute's outer waters scatter by about 6 kJ/mol, which here is a standard deviation of about 1.4 in the value.", "log₁₀ K of binding": {"ωB97M-V": 9.7, "PBE0-D3(BJ)": 16.3, "r²SCAN-D4": 13.9}, "agreement": "The 3 methods agree in sign, and span 6.6, or 68% of ωB97M-V's value. They share the structures and the model of the water, whose errors aren't in that spread."}, {"model": "with no outer waters", "equation": "[Ce(H₂O)₉]⁴⁺ + C₄H₄O₆²⁻ ⇌ [Ce(C₄H₄O₆)(H₂O)₆]²⁺ + 3 H₂O", "known_error": "Against 553 binding constants that were measured, or follow from measured constants, ωB97M-V's values with no outer waters were 9.3 powers of ten off on average (185% of their mean size), with a mean error of +9.3. The other methods' average misses were: PBE0-D3(BJ) 10.0, r²SCAN-D4 10.1, LC-ωPBE-D3(BJ) 10.4, CCSD(T) 9.1 (on 188). Between like-charged cases that differ only in the ion or the ligand, the 2741 changes were off by 121% of their measured mean size, and 93% of the 1754 of a power of ten or more had the right sign. Within one oxidation state, the 2708 changes were off by 120% of their measured mean size, and 93% of the 1736 of a power of ten or more had the right sign. The check of ωB97M-V, whose marks were 2 powers of ten, 50% and 85%, was missed. For the 80 with a ligand that we class, like this one, as binding by three or more donors, the mean error was +16.8, with a standard deviation of 9.9. For the 13 with this ligand, the mean error was +6.7, with a standard deviation of 3.4. Too few have this case's charges or this ion to give an error for those.", "log₁₀ K of binding": {"ωB97M-V": 24.6, "PBE0-D3(BJ)": 27.2, "r²SCAN-D4": 25.9, "LC-ωPBE-D3(BJ)": 27.5}, "agreement": "The 4 methods agree in sign, and span 2.9, or 12% of ωB97M-V's value. They share the structures and the model of the water, whose errors aren't in that spread.", "in_another_continuum": {"ωB97M-V in C-PCM": 41.3}}], "free_energy's_parts_kJ_per_mol": {"ωB97M-V energy in a vacuum": -2950.6, "ωB97M-V SMD solvation": 2855.6, "B3LYP-D4 nuclear motion, with spin and symmetry": -45.3, "total with no outer waters": -140.3, "ωB97M-V change to the model with outer waters": 85.0, "total with 12 outer waters": -55.3}, "species": [{"species": "[Ce(H₂O)₉]⁴⁺", "spin": "singlet", "coordination_number": 9, "shape": "tricapped trigonal prismatic", "bonds_to_the_centre": [{"donor": "H₂O", "B3LYP-D4_lengths_Å": [2.429, 2.435, 2.435, 2.436, 2.44, 2.449, 2.452, 2.456, 2.459], "ωB97M-V_bond_orders": [0.47, 0.47, 0.47, 0.47, 0.46, 0.46, 0.44, 0.44, 0.44]}], "ωB97M-V_charges_e": {"Ce": 1.57, "H₂O, on average": 0.27}, "most_positive_proton": {"on": "O", "ωB97M-V_charge_e": 0.445, "B3LYP-D4_bond_length_Å": 0.973}, "ωB97M-V_levels_eV": {"highest filled": -12.824, "lowest empty": -3.709}, "ωB97M-V_dipole_D": 1.84, "ωB97M-V_SMD_solvation_energy_kJ_per_mol": -3161.9, "B3LYP-D4_zero_point_energy_kJ_per_mol": 577.0, "symmetry_number": 6, "searched": {"relaxations by the learned potential": 264, "constitutions ranked by DFT": 10, "forms that DFT began to relax": 6}, "other_forms": [{"form": "[Ce(H₂O)₈]⁴⁺", "spin": "singlet", "shape": "square antiprismatic", "donors": {"H₂O": 8}, "free_energy_above_it_with_no_outer_waters_kJ_per_mol": {"ωB97M-V": 5.7, "PBE0-D3(BJ)": -0.1, "r²SCAN-D4": 8.8, "LC-ωPBE-D3(BJ)": -2.1}}], "forms_compared_with_outer_waters": {"about": "Each is from its own search, and as DFT left it. Their free energies are by ωB97M-V and the learned potential's vibrations, and are unsure by about 10 kJ/mol. ", "forms": [{"form": "[Ce(H₂O)₉]⁴⁺", "spin": "singlet", "shape": "tricapped trigonal prismatic", "donors": {"H₂O": 9}, "free_energy_kJ_per_mol": 0}, {"form": "[Ce(H₂O)₈]⁴⁺", "spin": "singlet", "shape": "square antiprismatic", "donors": {"H₂O": 8}, "free_energy_kJ_per_mol": 7}]}, "its_clusters_with_outer_waters": [{"hydrogen_bonds_given_to_the_outer_waters": 18, "hydrogen_bonds_taken_from_them": 1, "ωB97M-V_charge_on_them_e": 1.22, "B3LYP-D4_bonds_to_the_centre_Å": {"H₂O": [2.387, 2.39, 2.406, 2.432, 2.459, 2.478, 2.481, 2.488, 2.496]}, "ωB97M-V_chemical_potential_less_that_with_no_outer_waters_kJ_per_mol": -79.1}, {"hydrogen_bonds_given_to_the_outer_waters": 18, "hydrogen_bonds_taken_from_them": 1, "ωB97M-V_charge_on_them_e": 1.19, "B3LYP-D4_bonds_to_the_centre_Å": {"H₂O": [2.365, 2.428, 2.446, 2.448, 2.453, 2.468, 2.47, 2.48, 2.505]}, "ωB97M-V_chemical_potential_less_that_with_no_outer_waters_kJ_per_mol": -78.7}]}, {"species": "C₄H₄O₆²⁻", "spin": "singlet", "the_ligands'_movable_protons_are_on": {"alcohol O": 2}, "most_positive_proton": {"on": "O", "ωB97M-V_charge_e": 0.388, "B3LYP-D4_bond_length_Å": 0.979}, "ωB97M-V_most_negative_donor's_charge_e": -0.76, "ωB97M-V_levels_eV": {"highest filled": -9.441, "lowest empty": 1.04}, "ωB97M-V_dipole_D": 1.06, "ωB97M-V_SMD_solvation_energy_kJ_per_mol": -818.2, "B3LYP-D4_zero_point_energy_kJ_per_mol": 233.3, "symmetry_number": 2, "searched": {"relaxations by the learned potential": 220, "constitutions ranked by DFT": 2, "forms that DFT began to relax": 2}, "its_clusters_with_outer_waters": [{"hydrogen_bonds_given_to_the_outer_waters": 0, "hydrogen_bonds_taken_from_them": 10, "ωB97M-V_charge_on_them_e": -0.6, "ωB97M-V_chemical_potential_less_that_with_no_outer_waters_kJ_per_mol": -13.2}, {"hydrogen_bonds_given_to_the_outer_waters": 0, "hydrogen_bonds_taken_from_them": 9, "ωB97M-V_charge_on_them_e": -0.59, "ωB97M-V_chemical_potential_less_that_with_no_outer_waters_kJ_per_mol": -13.2}, {"hydrogen_bonds_given_to_the_outer_waters": 0, "hydrogen_bonds_taken_from_them": 9, "ωB97M-V_charge_on_them_e": -0.6, "ωB97M-V_chemical_potential_less_that_with_no_outer_waters_kJ_per_mol": -10.6}]}, {"species": "[Ce(C₄H₄O₆)(H₂O)₆]²⁺", "spin": "singlet", "coordination_number": 8, "shape": "square antiprismatic", "bonds_to_the_centre": [{"donor": "alcohol O of C₄H₄O₆", "B3LYP-D4_lengths_Å": [2.089], "ωB97M-V_bond_orders": [1.25]}, {"donor": "carboxyl O of C₄H₄O₆", "B3LYP-D4_lengths_Å": [2.334], "ωB97M-V_bond_orders": [0.61]}, {"donor": "H₂O", "B3LYP-D4_lengths_Å": [2.45, 2.492, 2.496, 2.509, 2.511, 2.54], "ωB97M-V_bond_orders": [0.42, 0.38, 0.38, 0.37, 0.36, 0.36]}], "ωB97M-V_charges_e": {"Ce": 1.47, "C₄H₄O₆": -0.73, "H₂O, on average": 0.21}, "the_ligands'_movable_protons_are_on": {"alcohol O": 1, "carboxyl O": 1}, "most_positive_proton": {"on": "O", "ωB97M-V_charge_e": 0.438, "B3LYP-D4_bond_length_Å": 0.971}, "ωB97M-V_levels_eV": {"highest filled": -10.11, "lowest empty": -2.134}, "ωB97M-V_dipole_D": 28.8, "ωB97M-V_SMD_solvation_energy_kJ_per_mol": -1032.1, "B3LYP-D4_zero_point_energy_kJ_per_mol": 619.5, "symmetry_number": 1, "searched": {"relaxations by the learned potential": 1008, "constitutions ranked by DFT": 128, "forms that DFT began to relax": 30}, "other_forms": [{"form": "[Ce(C₄H₄O₆)(H₂O)₇]²⁺", "spin": "singlet", "shape": "tricapped trigonal prismatic", "donors": {"carboxyl O of C₄H₄O₆": 1, "alcohol O of C₄H₄O₆": 1, "H₂O": 7}, "the_ligands'_movable_protons_are_on": {"alcohol O": 1, "carboxyl O": 1}, "free_energy_above_it_with_no_outer_waters_kJ_per_mol": {"ωB97M-V": 9.4, "PBE0-D3(BJ)": 15.1, "r²SCAN-D4": 7.2, "LC-ωPBE-D3(BJ)": 17.0}}, {"form": "[Ce(C₄H₄O₆)(H₂O)₆]²⁺", "spin": "singlet", "shape": "capped square antiprismatic", "donors": {"carboxyl O of C₄H₄O₆": 1, "alcohol OH of C₄H₄O₆": 1, "alcohol O of C₄H₄O₆": 1, "H₂O": 6}, "the_ligands'_movable_protons_are_on": {"alcohol O, bound to the centre": 1, "carboxyl O": 1}, "free_energy_above_it_with_no_outer_waters_kJ_per_mol": {"ωB97M-V": 6.9, "PBE0-D3(BJ)": 14.2, "r²SCAN-D4": 8.1, "LC-ωPBE-D3(BJ)": 11.9}}], "B3LYP-D4_harmonic_wavenumbers_cm⁻¹": "25 37 44 46 55 64 78 87 91 101 103 118 122 125 129 130 134 145 150 152 172 179 204 223 226 230 237 249 268 270 284 318 322 323 327 333 343 368 388 409 456 463 469 475 478 487 501 518 541 556 600 627 652 752 763 817 848 954 1078 1101 1116 1182 1242 1260 1302 1324 1354 1384 1410 1558 1561 1562 1563 1564 1572 1658 1739 3028 3071 3389 3681 3695 3738 3740 3741 3743 3745 3796 3819 3821 3823 3824 3827", "B3LYP-D4_atoms_Å": "Ce 0.000 0.000 0.000; O 0.742 -0.342 2.186; C -0.069 -0.810 3.071; O 0.170 -0.931 4.275; C -1.429 -1.244 2.495; O -1.540 -0.740 1.202; C -2.614 -0.873 3.418; O -2.673 -1.744 4.521; C -2.642 0.602 3.831; O -2.257 1.521 3.127; O -3.180 0.796 5.023; H -1.424 -2.350 2.471; H -3.537 -1.024 2.832; O -0.629 2.116 1.064; O 1.555 -1.946 -0.074; O -1.589 1.180 -1.521; O 2.203 1.171 0.274; O 1.109 0.179 -2.278; O -0.951 -1.808 -1.460; H -1.821 -1.692 4.990; H -3.216 1.753 5.220; H -1.274 1.917 1.787; H -1.017 2.821 0.523; H 2.413 -1.825 0.365; H 1.749 -2.320 -0.949; H -2.391 1.526 -1.096; H -1.895 0.654 -2.278; H 2.436 1.821 -0.408; H 2.345 1.613 1.127; H 2.075 0.069 -2.270; H 0.945 1.016 -2.743; H -0.757 -1.717 -2.407; H -1.912 -1.934 -1.394", "forms_compared_with_outer_waters": {"about": "Each is from its own search, and as DFT left it. Their free energies are by ωB97M-V and the learned potential's vibrations, and are unsure by about 10 kJ/mol. ", "forms": [{"form": "[Ce(C₄H₄O₆)(H₂O)₆]²⁺", "spin": "singlet", "shape": "square antiprismatic", "donors": {"carboxyl O of C₄H₄O₆": 1, "alcohol O of C₄H₄O₆": 1, "H₂O": 6}, "the_ligands'_movable_protons_are_on": {"alcohol O": 1, "carboxyl O": 1}, "free_energy_kJ_per_mol": 0}, {"form": "[Ce(C₄H₄O₆)(H₂O)₇]²⁺", "spin": "singlet", "shape": "capped square antiprismatic", "donors": {"carboxyl O of C₄H₄O₆": 1, "alcohol O of C₄H₄O₆": 1, "H₂O": 7}, "the_ligands'_movable_protons_are_on": {"alcohol O": 1, "carboxyl O": 1}, "free_energy_kJ_per_mol": 8}]}, "its_clusters_with_outer_waters": [{"hydrogen_bonds_given_to_the_outer_waters": 11, "hydrogen_bonds_taken_from_them": 6, "ωB97M-V_charge_on_them_e": 0.61, "B3LYP-D4_bonds_to_the_centre_Å": {"alcohol O of C₄H₄O₆": [2.1], "carboxyl O of C₄H₄O₆": [2.363], "H₂O": [2.418, 2.441, 2.528, 2.543, 2.544, 2.559]}, "ωB97M-V_chemical_potential_less_that_with_no_outer_waters_kJ_per_mol": -33.4}], "the_first_cluster's_B3LYP-D4_atoms_Å": "Ce 0.000 0.000 0.000; O 0.567 -0.099 2.292; C -0.313 -0.449 3.156; O -0.144 -0.483 4.383; C -1.670 -0.859 2.541; O -1.634 -0.579 1.185; C -2.883 -0.189 3.262; O -2.907 -0.543 4.621; C -2.861 1.319 3.027; O -3.277 1.797 1.963; O -2.326 2.023 3.977; H -1.788 -1.944 2.720; H -3.796 -0.572 2.786; O -0.793 2.292 0.716; O 1.623 -1.790 0.085; O -1.611 0.928 -1.735; O 2.010 1.521 0.439; O 1.259 0.370 -2.179; O -0.914 -1.915 -1.208; H -1.987 -0.496 4.957; H -2.208 3.028 3.738; H -1.719 2.244 1.021; H -0.796 2.898 -0.075; H 2.515 -1.445 0.336; H 1.754 -2.286 -0.771; H -2.528 0.887 -1.344; H -1.628 0.360 -2.522; H 2.081 2.149 -0.320; H 1.854 2.087 1.236; H 2.173 -0.018 -2.199; H 1.405 1.346 -2.257; H -0.681 -1.899 -2.169; H -1.907 -1.968 -1.147; O 1.754 3.022 -1.850; H 2.341 3.590 -2.371; H 0.871 3.459 -1.829; O -1.933 4.488 3.454; H -1.008 4.562 3.170; H -2.480 4.680 2.646; O 2.162 -2.968 -2.292; H 1.445 -2.680 -2.892; H 2.865 -2.297 -2.430; O 3.940 -0.406 0.481; H 4.611 -0.403 1.180; H 3.395 0.408 0.598; O -3.970 0.715 -0.475; H -4.757 1.194 -0.776; H -3.795 1.023 0.446; O 0.096 -1.602 -3.701; H -0.346 -1.493 -4.556; H 0.451 -0.723 -3.443; O -0.876 3.623 -1.602; H -1.272 2.798 -1.951; H -1.596 4.296 -1.565; O 3.768 -0.704 -2.223; H 4.060 -0.586 -1.289; H 4.448 -0.295 -2.780; O -3.586 -1.996 -0.920; H -4.084 -2.263 -1.708; H -3.832 -1.055 -0.762; O -2.910 5.431 -1.213; H -2.639 6.364 -1.209; H -3.652 5.391 -1.839; O 1.140 3.119 2.491; H 1.371 4.050 2.352; H 0.311 2.980 1.979; O -3.644 4.581 1.382; H -3.612 3.605 1.412; H -3.376 4.839 0.474"}], "run_times": ["a search by a learned potential (OrbMol-v2, with a cheap continuum), with single points by B3LYP-D4 in C-PCM water in PySCF, 2 runs (3 to 31 atoms): 18 to 509 s each on 8 vCPUs (AMD EPYC).", "relaxation of the likeliest forms by B3LYP-D4 in C-PCM water, in PySCF, 5 runs (31 to 42 atoms): 1,517 to 3,348 s each on 16 vCPUs (AMD EPYC).", "a search by a learned potential (OrbMol-v2, with a cheap continuum), with single points and forces by B3LYP-D4 in C-PCM water in PySCF (31 atoms): 611 s on 8 vCPUs (AMD EPYC).", "relaxation of the likeliest forms by B3LYP-D4 in C-PCM water, in PySCF (3 atoms): 17 s on 4 vCPUs (AMD EPYC).", "vibrations by B3LYP-D4 in C-PCM water, in PySCF (3 atoms): 5 s on 4 vCPUs (AMD EPYC).", "def2-TZVPD single points in PySCF, in four functionals in SMD water, and in ωB97M-V also in C-PCM and a vacuum, 3 runs (3 to 25 atoms): 11 to 1,342 s each on 4 vCPUs (AMD EPYC).", "def2-TZVPD single points in PySCF, in four functionals in SMD water, and in ωB97M-V also in C-PCM and a vacuum, 6 runs (28 to 31 atoms): 669 to 2,179 s each on 8 vCPUs (AMD EPYC, Intel Xeon).", "vibrations by B3LYP-D4 in C-PCM water, in PySCF, 3 runs (14 to 28 atoms): 124 to 1,379 s each on 16 vCPUs (AMD EPYC, Intel Xeon).", "a search of outer waters by a learned potential (OrbMol-v2, with a cheap continuum), 9 runs (50 to 72 atoms): 837 to 2,735 s each on 32 vCPUs (AMD EPYC, Intel Xeon).", "relaxation with outer waters by B3LYP-D4 in C-PCM water, in PySCF, 11 runs (61 to 72 atoms): 1,048 to 3,850 s each on 32 vCPUs (AMD EPYC, Intel Xeon).", "a search of outer waters by a learned potential (OrbMol-v2, with a cheap continuum), with a closed-shell stand-in for the centre, 6 runs (61 to 72 atoms): 1,114 to 3,416 s each on 32 vCPUs (AMD EPYC, Intel Xeon).", "relaxation with outer waters in PySCF, with no result as it ran out of memory: 476 s on 16 vCPUs (AMD EPYC).", "relaxation with outer waters by B3LYP-D4 in C-PCM water, in PySCF (64 atoms): 1,196 s on 60 vCPUs (AMD EPYC).", "def2-TZVPD single points in PySCF, in three functionals in SMD water, 4 runs (61 to 64 atoms): 1,288 to 2,083 s each on 32 vCPUs (AMD EPYC, Intel Xeon).", "vibrations with outer waters by B3LYP-D4 in C-PCM water, in PySCF, 20 runs (50 to 69 atoms): 1,319 to 5,349 s each on 32 vCPUs (AMD EPYC, Intel Xeon).", "a search by a learned potential (OrbMol-v2, with a cheap continuum), with single points by B3LYP-D4 in C-PCM water in PySCF, 2 runs (14 to 39 atoms): 129 to 2,096 s each on 16 vCPUs (AMD EPYC).", "relaxation of the likeliest forms by B3LYP-D4 in C-PCM water, in PySCF (14 atoms): 79 s on 8 vCPUs (AMD EPYC).", "relaxation with outer waters by B3LYP-D4 in C-PCM water, in PySCF, 3 runs (50 atoms): 909 to 1,165 s each on 16 vCPUs (AMD EPYC).", "def2-TZVPD single points in PySCF, in three functionals in SMD water, 3 runs (50 atoms): 1,059 to 1,261 s each on 16 vCPUs (AMD EPYC, Intel Xeon).", "a search by a learned potential (OrbMol-v2, with a cheap continuum), with single points and forces by B3LYP-D4 in C-PCM water in PySCF, 2 runs (39 to 42 atoms): 2,387 to 3,005 s each on 16 vCPUs (AMD EPYC, Intel Xeon).", "a search by a learned potential (OrbMol-v2, with a cheap continuum and a closed-shell stand-in for the centre), with single points and forces by B3LYP-D4 in C-PCM water in PySCF (39 atoms): 3,633 s on 16 vCPUs (AMD EPYC).", "def2-TZVPD single points in PySCF, in four functionals in SMD water, and in ωB97M-V also in C-PCM and a vacuum, 10 runs (33 to 39 atoms): 990 to 1,701 s each on 16 vCPUs (AMD EPYC, Intel Xeon).", "vibrations by B3LYP-D4 in C-PCM water, in PySCF, 4 runs (33 to 36 atoms): 1,426 to 1,876 s each on 32 vCPUs (AMD EPYC, Intel Xeon).", "def2-TZVPD single points in PySCF, in three functionals in SMD water, 2 runs (69 to 72 atoms): 2,110 to 2,247 s each on 60 vCPUs (Intel Xeon)."]}